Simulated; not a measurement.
{"formula": "Sr3Ga10TiO20", "space_group": "C2/m", "property": "band gap under pressure", "method": {"name": "r²SCAN, from cells of slightly less and more volume with the shape and atoms relaxed, at 0 K", "program": "dft", "known_error": "In our tests of r²SCAN on nine mostly stiff crystals without moments, the gap's dE/d ln V was on average 1.0 eV from the measured one and its dE/dP 7 meV per GPa, though a soft crystal's error per GPa can be many times that."}, "notes": ["The remaining notes are on the crystal's structure and ground state.", "In a wide-gap oxide of Ti, V, Nb, Ta, Mo or W, the gap in r²SCAN is typically 0 to 15% below the measured edge of absorption, by our tests."], "caution": "Some of these results are doubtful; see the notes after them.", "structure": {"cell": {"a": 15.501, "b": 11.679, "c": 5.099, "beta": 108.52}, "sites": [["Sr", "2a", 0, 0, 0], ["Sr", "4i", 0.2774, 0, 0.2846], ["Ga", "4h", 0, 0.3653, 0.5], ["Ga", "8j", 0.1399, 0.2829, 0.1663], ["Ga", "8j", 0.1424, 0.1355, 0.6523], ["Ti", "2b", 0, 0.5, 0], ["O", "4i", 0.0936, 0, 0.4957], ["O", "4i", 0.4338, 0, 0.6112], ["O", "8j", 0.0751, 0.3818, 0.8924], ["O", "8j", 0.0798, 0.2521, 0.4225], ["O", "8j", 0.1423, 0.1397, 0.0131], ["O", "8j", 0.2407, 0.3636, 0.3529]], "relaxed_in": "r²SCAN", "starting_structure": "a calculated one from the Materials Project"}, "values": {"gap_slope_with_pressure_meV_per_GPa": null, "gap_slope_with_log_volume_eV": null, "least_direct_gap_slope_with_log_volume_eV": null, "hydrostatic_bulk_modulus_GPa": 107}, "ground_state": {"method": "r²SCAN", "program": "dft", "energy_above_hull_meV_per_atom": 15, "band_gap_eV": 3.41, "magnetic_order": "none"}, "notes_on_the_results": {"notes": ["With 2% less and more volume (steps of 0.02 in ln V), and the shape and atoms relaxed, the pressure changes by +2.24 and −2.05 GPa, which is a bulk modulus of 107 GPa. Each 1% of volume changes a by 0.52%, b by 0.27% and c by 0.29%, and the angles too.", "The r²SCAN gap changes by −17 meV when squeezed and by −53 meV when stretched. Those make no single slope. The squeezed side alone gives a dE/d ln V of 0.83 eV and the stretched side −2.65, and neither counts as a result.", "The least direct gap changes by −28 meV when squeezed and by −39 meV when stretched. Those make no single slope. The squeezed side alone gives a dE/d ln V of 1.38 eV and the stretched side −1.93, and neither counts as a result."]}, "run_times": {"this_property": ["r²SCAN relaxation in a fixed cell, 7 runs (34 atoms, 96 k-points): from 34 s to 79 s (both of those: 5 steps) on 16 vCPUs, summing to 6.1 min.", "r²SCAN single point with band energies, 3 runs (34 atoms, 24 k-points): from 12 s (bands at 52 k-points) to 18 s (bands at 53 k-points) on 16 vCPUs (AMD EPYC), summing to 43 s.", "Together these used 1.8 vCPU-hours."]}}